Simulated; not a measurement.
{"formula": "MgCdO2", "space_group": "Cm", "property": "point defect", "of": {"defect": "In on Cd's site", "site": ["Cd", "2a", 0.5074, 0, 0.5137]}, "method": {"name": "r²SCAN supercell at one k-point, searched from several starting structures in PBEsol, corrected for its size, and set against HSE06's band edges", "program": "VASP 6.6.1, with our DFT code for the band edges and the permittivity, and pydefect 0.10.1 for the correction"}, "notes": ["Charges from +1 to −1 were calculated, in a supercell of 72 atoms whose images lie 10.1 Å apart. There, at one mean-value k-point, away from Γ, VASP relaxed eleven defect structures with PBEsol, and then, with r²SCAN, the best at each charge that the defect held. A relaxation stops, often at its first step in the second functional, once it is predicted to gain under 4 meV more in the first or 8 meV in the second, and that gain is counted. One that runs out of steps may have up to 50 meV left. The size correction (after Kumagai and Oba) uses a static permittivity of 7.3 to 8.1 by axis. Of two sites it is on the one that is lowest at a charge of +1, by 0.02 eV in PBEsol. Its other charges were started only there, and on another site its levels may differ.", "The remaining notes are on the crystal's structure and ground state.", "The gap of an oxide of Zn, Cd, In or tetravalent Sn in r²SCAN is often half the real one."], "caution": "Some of these results are doubtful; see the notes after them.", "structure": {"cell": {"a": 11.229, "b": 3.363, "c": 5.952, "beta": 99.67}, "sites": [["Mg", "2a", 0, 0, 0], ["Mg", "2a", 0.2581, 0, 0.7583], ["Cd", "2a", 0.5074, 0, 0.5137], ["Cd", "2a", 0.7488, 0, 0.2342], ["O", "2a", 0.0811, 0, 0.7308], ["O", "2a", 0.3088, 0, 0.4593], ["O", "2a", 0.549, 0, 0.1668], ["O", "2a", 0.8222, 0, 0.9148]], "relaxed_in": "r²SCAN", "starting_structure": "a calculated one from the Alexandria database"}, "values": {"host_band_gap_eV": 2.42, "stable_charges": [1, 0], "transition_levels": [{"charges": "+1/0", "above_valence_band_eV": 2.36, "below_conduction_band_eV": 0.06, "kind": "shallow donor"}], "formation_energy_with_fermi_level_at_valence_band_top_eV": {"+1": -2.28, "0": 0.07}, "formation_energy_with_fermi_level_in_mid_gap_eV": -1.07, "growth_for_these_energies": {"favours_the_defect": "most", "chemical_potentials_from_elements_at_0_K_eV": {"In": -0.92, "Cd": 0.0}, "in_equilibrium_with": ["the phases into which the crystal would decompose, in its place", "elemental Cd", "solid CdO from the Materials Project", "solid CdIn₂O₄ from the Materials Project"]}}, "ground_state": {"method": "r²SCAN", "program": "our DFT code", "energy_above_hull_meV_per_atom": 121, "magnetic_order": "none"}, "notes_on_the_results": {"notes": ["Aligned by the mean electrostatic potential, HSE06's valence-band top lies 0.72 eV below r²SCAN's, and its conduction-band bottom 0.25 eV above r²SCAN's, whose gap is 1.45 eV with the supercell's settings. Unless it is said below, a deep level stays put while those edges move, so its depth changes by that edge's shift.", "The level (+1/0) is shallow: no deeper state of its electron was found by a search that began in PBEsol, and a hydrogen-like model with a calculated band mass of 0.27 free-electron masses binds it by roughly 0.062 eV.", "At a charge of +1, it has 4 O at 2.08 Å, where Cd had 4 O at 2.20 Å.", "These energies put the crystal 121 meV per atom above its competing phases of other formulas, so it is taken as level with them, which narrows the chemical potentials' range or fixes them.", "At a charge of −1 the extra electrons spread widely from each of the search's usual starting structures that settled in PBEsol, whose conduction band lies too low. So four distorted starting structures were relaxed again at a k-point where that band lies 0.63 eV higher. None gave a settled structure with those electrons localised in the gap. A DX centre isn't ruled out.", "O₂ is taken as no richer than at 1000 K and 1 bar, and all else is at 0 K. With the Fermi level less than 2.28 eV above the valence-band top its energy is below zero, so it would form until it had pushed the Fermi level back. No growth is in equilibrium with so unstable a crystal. Its own atoms' chemical potentials are on average 0.12 eV higher than those that are used, and one element's may be many times that, which would shift the formation energies, but not the levels.", "Only the nearest neighbours are listed, so longer bonds may be left out. HSE06 often makes so wide a gap too narrow, by a few tenths of an eV or, in the widest, by over 2 eV, so levels may lie further from one edge or both than is given, and one just inside the true gap may be missed. The edges' error also passes into the formation energies of charged states, and of those with a shallow or localised carrier.", "The remaining notes are on the crystal's structure and ground state.", "Another structure of this formula, one from OQMD in space group R-3m, lies 62 meV per atom below the crystal."], "on_the_method": {"known_error": "Twenty donors' levels were 0.15 eV from measured ones on average, but the seven deeper than 0.1 eV were 0.4 off and the worst 1.4; formation energies were 0.5 eV off for Schottky and Frenkel pairs, nearly all in halides, and a like calculation of neutral oxygen vacancies was 0.8 eV off."}}, "run_times": {"this_property": ["Our DFT code, r²SCAN single point (8 atoms, 80 k-points): 5 s on 4 vCPUs (AMD EPYC).", "Our DFT code, HSE06 single point (8 atoms, 128 k-points): 41 s on 16 vCPUs (AMD EPYC).", "Our DFT code, r²SCAN single point with band energies (8 atoms, 225 k-points, bands at 4 k-points): 7 s on 4 vCPUs (AMD EPYC).", "Our DFT code, r²SCAN DFPT Γ-point phonons, permittivity and Born charges with their ground state (8 atoms, 216 k-points, further k-points of its own for the field's response): 83 s on 16 vCPUs (AMD EPYC).", "pydefect, finite-size charge corrections, 10 runs: 2 to 3 s each on 4 vCPUs (AMD EPYC), summing to 27 s.", "Its runs, timed or not, include those on the perfect crystal, and any on an element, but not those behind its hull of competing phases."]}}